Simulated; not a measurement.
{"formula": "Nb3Sb3O13", "space_group": "Cm", "property": "infrared spectrum", "method": {"name": "r²SCAN, from the harmonic vibrations at Γ and the Born charges", "program": "dft", "known_error": "In our tests of r²SCAN on 200 measured infrared and Raman lines of 41 crystals, half of the frequencies were within 1.6% and nine in ten within 7%, soft ones worst, but no intensity was compared with a measurement."}, "notes": ["By symmetry, the optical modes are 30A′ + 24A″, seen in both Raman and infrared spectra.", "Only a few kinds of bond are examined in naming a mode's motion, so it may also stretch others.", "The lines are at their harmonic, transverse frequencies, and a negative one is imaginary. Stability away from Γ wasn't calculated. Intensities are areas, averaged over directions and for a mole of the formula as it's written. A relative one has the largest as 100. Brackets give the direction of the field that is absorbed. Only the main shares of the kinetic energy are given.", "The values leave out spin–orbit coupling.", "The remaining notes are on the crystal's structure and ground state.", "In a wide-gap oxide of Ti, V, Nb, Ta, Mo or W, the gap in r²SCAN is typically 0 to 15% below the measured edge of absorption, by our tests."], "caution": "Some of these results are doubtful; see the notes after them.", "values": {"infrared_active_lines": 54, "strongest_line_cm-1": null, "as_calculated_for_the_unstable_structure": {"strongest_line_cm-1": 367, "its_intensity_km_per_mol": 3357, "total_intensity_km_per_mol": 33766, "highest_polar_longitudinal_frequency_cm-1": 907, "lines": [{"frequency_cm-1": -85, "symmetry": "A″ (∥ b)", "relative_intensity": 82, "raman_active": true, "kinetic_energy": "Nb 85%"}, {"frequency_cm-1": 49, "symmetry": "A″ (∥ b)", "relative_intensity": 8, "raman_active": true, "kinetic_energy": "Sb 48%, Nb 45%"}, {"frequency_cm-1": 82, "symmetry": "A″ (∥ b)", "relative_intensity": 13, "raman_active": true, "kinetic_energy": "Sb 45%, Nb 34%, O 21%"}, {"frequency_cm-1": 97, "symmetry": "A′ (⊥ b)", "relative_intensity": 8, "raman_active": true, "kinetic_energy": "Sb 41%, Nb 40%, O 19%"}, {"frequency_cm-1": 102, "symmetry": "A″ (∥ b)", "relative_intensity": 48, "raman_active": true, "kinetic_energy": "Sb 61%, O 24%, Nb 15%"}, {"frequency_cm-1": 118, "symmetry": "A″ (∥ b)", "relative_intensity": 0, "raman_active": true, "kinetic_energy": "Sb 72%, Nb 16%"}, {"frequency_cm-1": 119, "symmetry": "A′ (⊥ b)", "relative_intensity": 45, "raman_active": true, "kinetic_energy": "Nb 58%, O 28%"}, {"frequency_cm-1": 132, "symmetry": "A′ (⊥ b)", "relative_intensity": 11, "raman_active": true, "kinetic_energy": "Sb 50%, O 35%"}, {"frequency_cm-1": 148, "symmetry": "A″ (∥ b)", "relative_intensity": 46, "raman_active": true, "kinetic_energy": "O 46%, Nb 31%, Sb 23%"}, {"frequency_cm-1": 148, "symmetry": "A′ (⊥ b)", "relative_intensity": 0, "raman_active": true, "kinetic_energy": "Sb 67%, O 24%"}, {"frequency_cm-1": 157, "symmetry": "A′ (⊥ b)", "relative_intensity": 3, "raman_active": true, "kinetic_energy": "Sb 52%, O 36%"}, {"frequency_cm-1": 170, "symmetry": "A″ (∥ b)", "relative_intensity": 0, "raman_active": true, "kinetic_energy": "O 71%, Sb 21%"}, {"frequency_cm-1": 183, "symmetry": "A′ (⊥ b)", "relative_intensity": 39, "raman_active": true, "kinetic_energy": "O 65%, Nb 28%"}, {"frequency_cm-1": 204, "symmetry": "A″ (∥ b)", "relative_intensity": 2, "raman_active": true, "kinetic_energy": "O 80%, Nb 17%"}, {"frequency_cm-1": 205, "symmetry": "A′ (⊥ b)", "relative_intensity": 7, "raman_active": true, "kinetic_energy": "O 71%, Sb 20%"}, {"frequency_cm-1": 216, "symmetry": "A′ (⊥ b)", "relative_intensity": 3, "raman_active": true, "kinetic_energy": "O 71%, Sb 16%"}, {"frequency_cm-1": 224, "symmetry": "A′ (⊥ b)", "relative_intensity": 2, "raman_active": true, "kinetic_energy": "O 82%"}, {"frequency_cm-1": 231, "symmetry": "A″ (∥ b)", "relative_intensity": 0, "raman_active": true, "kinetic_energy": "O 70%, Nb 24%"}, {"frequency_cm-1": 245, "symmetry": "A′ (⊥ b)", "relative_intensity": 12, "raman_active": true, "kinetic_energy": "O 89%"}, {"frequency_cm-1": 254, "symmetry": "A″ (∥ b)", "relative_intensity": 0, "raman_active": true, "kinetic_energy": "O 96%"}, {"frequency_cm-1": 282, "symmetry": "A″ (∥ b)", "relative_intensity": 3, "raman_active": true, "kinetic_energy": "O 98%"}, {"frequency_cm-1": 290, "symmetry": "A′ (⊥ b)", "relative_intensity": 5, "raman_active": true, "kinetic_energy": "O 85%"}, {"frequency_cm-1": 295, "symmetry": "A′ (⊥ b)", "relative_intensity": 5, "raman_active": true, "kinetic_energy": "O 91%"}, {"frequency_cm-1": 299, "symmetry": "A″ (∥ b)", "relative_intensity": 51, "raman_active": true, "kinetic_energy": "O 77%"}, {"frequency_cm-1": 319, "symmetry": "A″ (∥ b)", "relative_intensity": 1, "raman_active": true, "kinetic_energy": "O 86%"}, {"frequency_cm-1": 321, "symmetry": "A′ (⊥ b)", "relative_intensity": 4, "raman_active": true, "kinetic_energy": "O 51%, Nb 34%, Sb 15%"}, {"frequency_cm-1": 340, "symmetry": "A′ (⊥ b)", "relative_intensity": 24, "raman_active": true, "kinetic_energy": "O 84%"}, {"frequency_cm-1": 358, "symmetry": "A′ (⊥ b)", "relative_intensity": 35, "raman_active": true, "kinetic_energy": "O 69%, Sb 17%"}, {"frequency_cm-1": 367, "symmetry": "A″ (∥ b)", "relative_intensity": 100, "raman_active": true, "kinetic_energy": "O 66%, Nb 26%", "motion": "stretches Nb–O"}, {"frequency_cm-1": 370, "symmetry": "A′ (⊥ b)", "relative_intensity": 26, "raman_active": true, "kinetic_energy": "O 78%"}, {"frequency_cm-1": 388, "symmetry": "A′ (⊥ b)", "relative_intensity": 76, "raman_active": true, "kinetic_energy": "O 69%, Nb 17%"}, {"frequency_cm-1": 401, "symmetry": "A′ (⊥ b)", "relative_intensity": 18, "raman_active": true, "kinetic_energy": "O 57%, Nb 33%"}, {"frequency_cm-1": 431, "symmetry": "A″ (∥ b)", "relative_intensity": 2, "raman_active": true, "kinetic_energy": "O 65%, Nb 27%"}, {"frequency_cm-1": 432, "symmetry": "A′ (⊥ b)", "relative_intensity": 14, "raman_active": true, "kinetic_energy": "O 87%"}, {"frequency_cm-1": 436, "symmetry": "A″ (∥ b)", "relative_intensity": 3, "raman_active": true, "kinetic_energy": "O 98%", "motion": "stretches Nb–O"}, {"frequency_cm-1": 441, "symmetry": "A′ (⊥ b)", "relative_intensity": 2, "raman_active": true, "kinetic_energy": "O 74%, Nb 15%"}, {"frequency_cm-1": 451, "symmetry": "A′ (⊥ b)", "relative_intensity": 7, "raman_active": true, "kinetic_energy": "O 74%, Nb 22%"}, {"frequency_cm-1": 460, "symmetry": "A″ (∥ b)", "relative_intensity": 11, "raman_active": true, "kinetic_energy": "O 95%", "motion": "stretches Nb–O"}, {"frequency_cm-1": 462, "symmetry": "A′ (⊥ b)", "relative_intensity": 8, "raman_active": true, "kinetic_energy": "O 81%"}, {"frequency_cm-1": 488, "symmetry": "A″ (∥ b)", "relative_intensity": 3, "raman_active": true, "kinetic_energy": "O 87%", "motion": "stretches Sb–O"}, {"frequency_cm-1": 498, "symmetry": "A′ (⊥ b)", "relative_intensity": 10, "raman_active": true, "kinetic_energy": "O 67%, Nb 31%", "motion": "stretches Nb–O"}, {"frequency_cm-1": 506, "symmetry": "A′ (⊥ b)", "relative_intensity": 22, "raman_active": true, "kinetic_energy": "O 86%", "motion": "stretches Sb–O"}, {"frequency_cm-1": 511, "symmetry": "A″ (∥ b)", "relative_intensity": 15, "raman_active": true, "kinetic_energy": "O 88%", "motion": "stretches Sb–O"}, {"frequency_cm-1": 553, "symmetry": "A′ (⊥ b)", "relative_intensity": 42, "raman_active": true, "kinetic_energy": "O 93%", "motion": "stretches Sb–O"}, {"frequency_cm-1": 573, "symmetry": "A″ (∥ b)", "relative_intensity": 23, "raman_active": true, "kinetic_energy": "O 96%", "motion": "stretches Nb–O"}, {"frequency_cm-1": 593, "symmetry": "A″ (∥ b)", "relative_intensity": 3, "raman_active": true, "kinetic_energy": "O 97%", "motion": "stretches Sb–O"}, {"frequency_cm-1": 613, "symmetry": "A′ (⊥ b)", "relative_intensity": 26, "raman_active": true, "kinetic_energy": "O 95%", "motion": "stretches Nb–O and Sb–O"}, {"frequency_cm-1": 661, "symmetry": "A′ (⊥ b)", "relative_intensity": 21, "raman_active": true, "kinetic_energy": "O 96%", "motion": "stretches Sb–O"}, {"frequency_cm-1": 667, "symmetry": "A′ (⊥ b)", "relative_intensity": 37, "raman_active": true, "kinetic_energy": "O 96%", "motion": "stretches Sb–O and Nb–O"}, {"frequency_cm-1": 697, "symmetry": "A″ (∥ b)", "relative_intensity": 12, "raman_active": true, "kinetic_energy": "O 93%", "motion": "stretches Nb–O"}, {"frequency_cm-1": 748, "symmetry": "A″ (∥ b)", "relative_intensity": 27, "raman_active": true, "kinetic_energy": "O 94%", "motion": "stretches Sb–O"}, {"frequency_cm-1": 862, "symmetry": "A′ (⊥ b)", "relative_intensity": 20, "raman_active": true, "kinetic_energy": "O 97%", "motion": "stretches Nb–O and Sb–O"}, {"frequency_cm-1": 870, "symmetry": "A′ (⊥ b)", "relative_intensity": 20, "raman_active": true, "kinetic_energy": "O 99%", "motion": "stretches Nb–O"}, {"frequency_cm-1": 907, "symmetry": "A″ (∥ b)", "relative_intensity": 0, "raman_active": true, "kinetic_energy": "O 100%", "motion": "stretches Nb–O"}]}}, "structure": {"cell": {"a": 13.012, "b": 7.399, "c": 7.472, "beta": 124.83}, "sites": [["Nb", "2a", 0, 0, 0], ["Nb", "4b", 0.2497, 0.2487, 0.5287], ["Sb", "2a", 1.0031, 0, 0.5086], ["Sb", "4b", 0.2533, 0.2625, 0.0884], ["O", "2a", 0.0632, 0, 0.8129], ["O", "2a", 0.3035, 0, 0.5558], ["O", "2a", 0.6778, 0, 0.9969], ["O", "2a", 0.7027, 0, 0.4576], ["O", "2a", 0.9487, 0, 0.1988], ["O", "4b", 0.1228, 0.1908, 0.565], ["O", "4b", 0.1414, 0.1891, 0.1838], ["O", "4b", 0.3707, 0.3137, 0.416], ["O", "4b", 0.3815, 0.3154, 0.8192]], "relaxed_in": "r²SCAN", "starting_structure": "a calculated one from the Materials Project"}, "ground_state": {"method": "r²SCAN", "program": "dft", "energy_above_hull_meV_per_atom": 30, "magnetic_order": "none"}, "notes_on_the_results": {"notes": ["The second strongest line, at 85i cm⁻¹, is 82% as strong as the strongest, so a small error could make them change places. No line or strength counts as a value, since the structure is unstable.", "The Born charges, as means over directions and each element's atoms, are 7.50 for Nb, 4.20 for Sb and −2.70 for O. A line's dipole needn't follow from the mean Born charges, since their principal values run from 5.16 to 10.56 for Nb, from 2.37 to 7.02 for Sb and from −7.63 to −0.73 for O.", "An imaginary frequency means that in r²SCAN the crystal would distort along that vibration. Moving the atoms along the vibration at 85i cm⁻¹ would lower the space group to P1."]}, "run_times": {"this_property": ["r²SCAN DFPT Γ-point phonons, permittivity and Born charges with their ground state (19 atoms, 3×3×3 k-mesh, further k-points of its own for the field's response): 34 s on 16 vCPUs (AMD EPYC)."]}}